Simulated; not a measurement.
{"material": "amorphous SiO₂/largely crystalline HfO₂ with an oxide layer of 75% Rb and 25% U", "family": "dipole layers between amorphous silica and largely crystalline hafnia", "design": {"dopant": "Rb", "codopant": "U", "share": 25}, "added_cations_1e14_per_cm2": {"Rb": 5.44, "U": 1.81}, "method": "Learned potentials made this structure. NEP89 quenched the two films, and PET-MAD relaxed them, and then, with every mass set to 25 u, melted the middle of the stack at 5000 K, held it at 3200 K for 4.5 ps, cooled it to 1400 K in 9 ps and then to 100 K, and relaxed it. r²SCAN at 500 eV (PAW, Γ point, dipole correction) then relaxed it for up to 12 steps, towards 0.12 eV/Å. Atoms tagged 0 stayed where the potentials put them, and those tagged 2 moved as one body. The undoped stacks' and crystalline oxides' values were calculated beforehand in the DFT code, with the same PAW files. A threshold shift is the vacuum step of a blank, which is the same stack with a layer of HfO₂, less this stack's.", "check_against_measurements": "This method missed its check: for six elements, differences between mean shifts were 0.32 V off, where 0.25 was allowed and predicting no change gives 0.44. That supports a large change's direction, and not its size. The other quantities are unchecked. No measured shift was compared for Rb. No measured shift was compared for U.", "limits": "There is no silicon channel, gate metal or fixed charge, and the layer was put at the interface by hand. The potentials have no explicit long-range electrostatics. PET-MAD's energies favour large dipoles more than r²SCAN's do, so it probably exaggerates differences between layers. The slab's free faces can set its gap. The melt's height is fixed by an assumed volume for each oxide, which the added thickness mostly repeats.", "note": "This is one small glass. Its step scatters from glass to glass by 0.6 to 1.2 V, depending on the layer, so only the mean of many is a prediction. A state's shares are as the DFT code divides it among the atoms, and another division would give other shares.", "zero_of_the_shifts": "The blank only adds HfO₂ to HfO₂, which should shift nothing, yet its vacuum step lies 0.26 ± 0.05 V from that of the stack with no layer, for an unknown cause. So the zero of these shifts is unsure by about that much, and those from the blank were mostly more negative than the measured ones.", "threshold_shift_of_all_cells_V": {"mean": -1.321, "standard_error": 0.109, "cells": 113, "mean_from_the_stack_with_no_layer": -1.048}, "r2SCAN": {"vacuum_step_hafnia_less_silica_eV": 0.112, "slab_gap_eV": 0.952, "highest_filled_state_shares": {"O": 0.95, "Si": 0.0, "Hf": 0.05, "Rb": 0.0, "U": 0.0}, "lowest_empty_state_shares": {"O": 0.11, "Si": 0.0, "Hf": 0.0, "Rb": 0.0, "U": 0.88}, "threshold_shift_V": -1.478, "largest_force_left_eV_per_angstrom": 0.088, "dopants": {"Rb": {"effective_coordination_number": 5.17, "oxygen_bond_angstrom": 2.919, "share_of_its_oxygens_on_Si": 0.48, "share_of_its_oxygens_on_Hf": 0.44}, "U": {"effective_coordination_number": 4.53, "oxygen_bond_angstrom": 2.032, "share_of_its_oxygens_on_Si": 0.2, "share_of_its_oxygens_on_Hf": 0.6}}, "Si_O_Si_bridges": 47, "oxygens_on_one_Si": 3, "O_O_bonds": 0}, "structure_from_the_learned_potentials": {"cell_angstrom": [10.5, 10.5, 30.0], "elements": "O O O O O Si Si O Si Si Si Si O O O O O O Si O O O Si O Si Si O Si Si O O O O O O Si O O O O Si O O O O Si Si Si O O O Si Si Si O O O O O O O Si O O O Si O O Si Si O O Hf O O O Hf Hf O O O O Hf O O Hf O O Hf O Hf O O O Hf O O O O O Hf Hf O O O O O O O Hf O O O O O O O Hf Hf Hf Hf O O O O O Hf O O Hf Hf O O Hf Hf O O Hf Hf O Hf Hf O O Rb O O O O O Rb O O Rb O O U U Rb Rb Rb", "tags": "00011101110100101100001110110011101000110001010010101100001001111000111112211211212111211122221112222112222221121112112221112222221211211211122111111111111111111", "positions_angstrom": [[0.65, 7.372, 8.75], [7.923, 1.244, 8.979], [8.606, 9.774, 5.966], [0.697, 2.076, 11.814], [3.339, 9.195, 10.041], [7.258, 7.286, 10.046], [7.054, 9.508, 6.409], [7.14, 5.998, 11.042], [8.278, 2.795, 9.267], [6.341, 4.573, 10.916], [3.577, 5.791, 7.341], [4.472, 8.728, 11.154], [9.646, 9.429, 8.274], [1.666, 3.479, 5.414], [8.743, 8.01, 10.269], [0.365, 2.667, 7.512], [0.071, 4.611, 12.012], [3.026, 5.546, 11.412], [6.63, 6.561, 7.144], [2.725, 1.775, 7.036], [2.504, 6.864, 6.742], [7.392, 6.573, 8.589], [2.443, 2.301, 11.732], [2.416, 0.605, 11.428], [7.254, 2.862, 12.968], [6.426, 0.661, 8.716], [5.622, 0.778, 10.115], [10.062, 3.153, 11.524], [10.016, 9.482, 6.706], [9.395, 3.806, 5.641], [9.689, 3.076, 9.964], [7.146, 3.367, 10.246], [5.888, 8.145, 10.425], [0.58, 0.2, 6.523], [6.563, 1.434, 12.607], [1.262, 1.297, 7.525], [8.175, 3.65, 7.954], [7.003, 2.709, 5.715], [8.759, 2.711, 12.395], [4.98, 4.64, 10.084], [0.353, 3.848, 6.366], [1.536, 0.612, 8.954], [5.041, 6.431, 7.433], [4.136, 2.08, 12.094], [3.737, 4.37, 6.595], [3.312, 6.279, 12.831], [5.783, 1.675, 6.024], [3.136, 2.977, 6.03], [7.406, 3.266, 14.52], [4.432, 2.27, 5.297], [4.972, 9.943, 12.131], [7.929, 3.869, 6.368], [3.344, 4.671, 10.134], [1.996, 10.169, 10.204], [6.676, 9.743, 7.982], [6.801, 7.912, 6.239], [5.627, 1.62, 7.659], [6.175, 0.134, 5.582], [4.371, 5.878, 13.914], [0.434, 5.36, 6.982], [0.163, 8.031, 6.289], [10.146, 8.457, 9.465], [0.631, 9.252, 10.51], [6.316, 4.095, 12.462], [3.753, 7.762, 12.227], [0.928, 6.899, 7.195], [2.892, 5.455, 8.772], [7.207, 5.324, 6.257], [5.258, 0.988, 11.708], [1.049, 4.548, 13.34], [2.63, 3.226, 10.344], [1.776, 6.022, 13.491], [10.224, 2.498, 19.346], [1.624, 0.132, 22.69], [10.368, 8.237, 24.7], [4.266, 9.277, 19.574], [7.162, 7.831, 19.314], [3.371, 1.549, 23.173], [5.332, 1.304, 18.952], [10.181, 1.276, 20.952], [6.873, 0.179, 24.645], [10.432, 0.148, 18.128], [10.369, 6.797, 23.176], [0.895, 9.92, 15.901], [1.639, 3.246, 19.21], [8.626, 5.149, 20.576], [5.12, 7.912, 22.886], [8.655, 6.457, 19.018], [1.869, 9.92, 17.711], [5.303, 6.735, 18.991], [5.121, 9.385, 24.275], [8.632, 5.384, 22.691], [3.371, 0.18, 24.646], [8.618, 7.91, 22.889], [3.525, 2.47, 19.316], [3.542, 1.362, 20.963], [7.183, 2.886, 17.054], [6.867, 8.238, 24.703], [5.12, 2.663, 22.883], [6.872, 5.428, 24.645], [5.121, 4.135, 24.274], [1.656, 4.932, 20.61], [10.407, 2.874, 17.184], [10.374, 5.428, 24.65], [3.371, 5.43, 24.648], [3.372, 8.24, 24.701], [8.632, 0.132, 22.691], [1.623, 5.382, 22.691], [10.373, 0.178, 24.648], [0.038, 7.578, 19.348], [6.832, 4.077, 20.688], [8.621, 2.661, 22.888], [3.422, 6.585, 20.992], [1.619, 8.835, 19.456], [0.141, 4.143, 14.639], [1.62, 7.91, 22.89], [9.135, 8.826, 19.981], [3.366, 7.625, 19.155], [3.369, 6.8, 23.175], [6.868, 6.799, 23.176], [1.621, 9.385, 24.276], [6.935, 6.567, 21.041], [5.04, 3.841, 18.832], [10.341, 3.965, 20.803], [5.126, 0.136, 22.69], [10.373, 2.988, 24.698], [8.621, 9.384, 24.275], [6.869, 2.989, 24.699], [1.624, 2.66, 22.886], [1.623, 4.134, 24.275], [8.536, 0.104, 20.593], [3.373, 2.988, 24.7], [8.376, 1.277, 18.957], [5.147, 5.255, 20.503], [6.87, 1.551, 23.175], [10.416, 6.462, 21.052], [10.342, 7.982, 17.387], [8.624, 4.134, 24.275], [5.172, 0.127, 20.605], [6.881, 1.411, 21.049], [6.856, 2.689, 19.18], [10.372, 1.547, 23.174], [5.122, 5.385, 22.689], [3.473, 4.053, 20.772], [5.332, 10.19, 16.7], [2.254, 3.419, 13.064], [2.844, 1.132, 17.806], [7.555, 8.932, 17.646], [6.784, 9.369, 20.546], [8.693, 8.923, 15.068], [1.76, 1.856, 15.253], [9.071, 1.196, 15.512], [3.097, 8.377, 17.272], [1.534, 6.336, 16.151], [8.678, 3.788, 18.984], [1.678, 6.18, 19.004], [8.884, 3.111, 16.053], [9.393, 9.696, 16.647], [9.653, 10.352, 12.81], [6.823, 7.014, 13.824], [4.932, 3.996, 15.714]]}, "structure_after_r2SCAN": {"cell_angstrom": [10.5, 10.5, 30.0], "elements": "O O O O O Si Si O Si Si Si Si O O O O O O Si O O O Si O Si Si O Si Si O O O O O O Si O O O O Si O O O O Si Si Si O O O Si Si Si O O O O O O O Si O O O Si O O Si Si O O Hf O O O Hf Hf O O O O Hf O O Hf O O Hf O Hf O O O Hf O O O O O Hf Hf O O O O O O O Hf O O O O O O O Hf Hf Hf Hf O O O O O Hf O O Hf Hf O O Hf Hf O O Hf Hf O Hf Hf O O Rb O O O O O Rb O O Rb O O U U Rb Rb Rb", "tags": "00011101110100101100001110110011101000110001010010101100001001111000111112211211212111211122221112222112222221121112112221112222221211211211122111111111111111111", "positions_angstrom": [[0.65, 7.372, 8.75], [7.923, 1.244, 8.979], [8.606, 9.774, 5.966], [0.77, 2.07, 11.557], [3.361, 9.154, 10.024], [7.282, 7.244, 10.064], [7.054, 9.508, 6.409], [7.23, 5.956, 11.065], [8.222, 2.813, 9.284], [6.385, 4.547, 11.039], [3.577, 5.791, 7.341], [4.478, 8.674, 11.158], [9.646, 9.429, 8.274], [1.666, 3.479, 5.414], [8.76, 7.988, 10.261], [0.365, 2.667, 7.512], [-0.012, 4.498, 12.176], [2.8, 5.548, 11.38], [6.63, 6.561, 7.144], [2.725, 1.775, 7.036], [2.504, 6.864, 6.742], [7.392, 6.573, 8.589], [2.495, 2.262, 11.641], [2.452, 0.543, 11.432], [7.42, 2.728, 13.069], [6.426, 0.661, 8.716], [5.665, 0.728, 10.137], [10.062, 3.09, 11.496], [10.016, 9.482, 6.706], [9.395, 3.806, 5.641], [9.606, 3.23, 9.964], [7.012, 3.336, 10.198], [5.905, 8.084, 10.453], [0.58, 0.2, 6.523], [6.549, 1.38, 12.726], [1.262, 1.297, 7.525], [8.175, 3.65, 7.954], [7.003, 2.709, 5.715], [8.812, 2.425, 12.291], [4.971, 4.796, 10.328], [0.353, 3.848, 6.366], [1.536, 0.612, 8.954], [5.041, 6.431, 7.433], [4.176, 2.04, 12.041], [3.737, 4.37, 6.595], [3.293, 6.187, 12.804], [5.783, 1.675, 6.024], [3.136, 2.977, 6.03], [7.808, 3.088, 14.586], [4.432, 2.27, 5.297], [4.983, 9.891, 12.133], [7.929, 3.869, 6.368], [3.345, 4.697, 10.156], [2.026, 10.142, 10.181], [6.676, 9.743, 7.982], [6.801, 7.912, 6.239], [5.627, 1.62, 7.659], [6.175, 0.134, 5.582], [4.423, 5.72, 13.796], [0.434, 5.36, 6.982], [0.163, 8.031, 6.289], [10.149, 8.455, 9.467], [0.66, 9.237, 10.491], [6.565, 4.036, 12.57], [3.766, 7.683, 12.215], [0.928, 6.899, 7.195], [2.892, 5.455, 8.772], [7.207, 5.324, 6.257], [5.309, 0.943, 11.735], [1.099, 4.417, 13.383], [2.751, 3.195, 10.27], [1.8, 5.902, 13.555], [10.981, 2.064, 19.164], [2.403, -0.289, 22.57], [11.147, 7.816, 24.58], [5.161, 8.775, 19.468], [7.882, 7.432, 19.229], [4.15, 1.128, 23.054], [6.064, 0.875, 18.876], [10.955, 0.888, 20.797], [7.652, -0.242, 24.525], [11.207, -0.256, 18.08], [11.148, 6.376, 23.057], [1.521, 9.688, 15.749], [2.386, 2.827, 19.034], [9.381, 4.761, 20.435], [5.899, 7.491, 22.767], [9.407, 6.079, 18.893], [2.598, 9.476, 17.504], [6.072, 6.247, 18.818], [5.9, 8.964, 24.155], [9.41, 4.962, 22.571], [4.149, -0.241, 24.526], [9.396, 7.488, 22.769], [4.261, 2.017, 19.23], [4.298, 0.902, 20.85], [7.645, 2.375, 16.999], [7.646, 7.817, 24.583], [5.899, 2.242, 22.763], [7.651, 5.007, 24.526], [5.9, 3.714, 24.154], [2.394, 4.51, 20.491], [11.064, 2.364, 16.988], [11.152, 5.008, 24.53], [4.15, 5.009, 24.528], [4.15, 7.818, 24.581], [9.411, -0.289, 22.571], [2.402, 4.961, 22.571], [11.152, -0.244, 24.528], [0.81, 7.183, 19.217], [7.627, 3.668, 20.579], [9.4, 2.24, 22.768], [4.208, 6.159, 20.849], [2.422, 8.428, 19.298], [0.343, 3.932, 14.747], [2.399, 7.489, 22.77], [9.93, 8.424, 19.872], [4.13, 7.219, 19.028], [4.148, 6.379, 23.056], [7.647, 6.378, 23.057], [2.4, 8.964, 24.156], [7.691, 6.154, 20.913], [5.781, 3.413, 18.774], [11.049, 3.551, 20.584], [5.904, -0.285, 22.57], [11.152, 2.567, 24.578], [9.4, 8.963, 24.156], [7.648, 2.568, 24.579], [2.402, 2.239, 22.766], [2.402, 3.713, 24.155], [9.332, -0.31, 20.485], [4.152, 2.567, 24.58], [9.123, 0.862, 18.811], [5.886, 4.826, 20.407], [7.649, 1.13, 23.055], [11.186, 6.04, 20.914], [11.15, 7.652, 17.254], [9.403, 3.713, 24.155], [5.95, -0.317, 20.512], [7.655, 0.994, 20.921], [7.582, 2.238, 19.144], [11.151, 1.126, 23.054], [5.901, 4.964, 22.569], [4.199, 3.612, 20.669], [6.156, 10.034, 16.561], [2.265, 3.301, 12.997], [3.593, 0.657, 17.703], [8.276, 8.541, 17.572], [7.596, 8.966, 20.474], [9.321, 8.642, 15.052], [2.641, 1.723, 15.228], [9.484, 0.89, 15.529], [3.874, 7.94, 17.118], [2.298, 5.771, 16.158], [9.382, 3.385, 18.678], [2.443, 5.764, 18.892], [9.369, 2.761, 16.159], [10.074, 9.364, 16.613], [10.369, 10.251, 13.025], [6.872, 7.105, 13.696], [5.85, 4.622, 16.227]]}, "run_times": ["melt and quench of 2 cells with the learned potential PET-MAD, 64 runs (161 atoms): 2,244 to 7,553 s each on 4 vCPUs (AMD EPYC, Intel Xeon).", "r²SCAN relaxation, 122 runs (161 atoms): 326 to 2,683 s each on 16 vCPUs (AMD EPYC, Intel Xeon).", "HSE06 single point, 2 runs (161 atoms): 611 to 837 s each on 16 vCPUs (AMD EPYC)."]}